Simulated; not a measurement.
{"formula": "HfTiSi", "space_group": "P-62m", "property": "plasma frequency and Fermi velocity", "method": {"name": "r²SCAN", "program": "The DFT code and BoltzTraP2 26.3.1", "known_error": "In our tests on 28 metals, its plasma frequencies missed the measured ones by 13% in the median and were mostly too high, most of all in the magnets Fe and FeSn, at 1.7 and 2.6 times the measured."}, "notes": ["BoltzTraP2 interpolated the bands from 140 irreducible k-points. The sums over the Fermi surface are at 300 K, without spin–orbit coupling. The plasma frequency is Drude's, unscreened. All electrons are taken to have one mean free path λ, which isn't calculated. Correlations that make electrons heavier are left out."], "values": {"plasma_frequency_eV": 2.8, "rms_fermi_velocity_1e5_m_per_s": 3.51, "resistivity_times_mean_free_path_1e-16_ohm_m2": 22.4, "lowest_plasma_frequency_eV": 1.86, "highest_plasma_frequency_eV": 4.08, "resistivity_times_mean_free_path_along_best_axis_1e-16_ohm_m2": 10.3, "resistivity_times_mean_free_path_along_worst_axis_1e-16_ohm_m2": 54.4}, "structure": {"cell": {"a": 6.982, "c": 3.646}, "sites": [["Hf", "3f", 0.4058, 0, 0], ["Ti", "3g", 0.7506, 0, 0.5], ["Si", "1a", 0, 0, 0], ["Si", "2d", "1/3", "2/3", 0.5]], "relaxed_in": "r²SCAN", "starting_structure": "a calculated one from the Open Quantum Materials Database"}, "ground_state": {"method": "r²SCAN", "program": "dft", "energy_above_hull_meV_per_atom": 0, "magnetic_order": "none"}, "notes_on_the_results": {"notes": ["The plasma frequency is 1.86 eV in the ab plane and 4.08 along c, with a root mean square of 2.80. On their own k-mesh, these sums have 0.42 states per eV and atom at the Fermi level.", "The resistivity times λ is 54.4 × 10⁻¹⁶ Ω m² in the ab plane and 10.3 along c, with a harmonic mean of 22.4."]}, "run_times": {"this_property": ["r²SCAN single point with band energies (9 atoms, 396 k-points, bands at 56 k-points): 26 s on 4 vCPUs (AMD EPYC).", "r²SCAN single point with band energies, 2 runs (9 atoms, 396 k-points): 13 s (bands at 140 k-points) and 17 s (bands at 320 k-points) on 16 vCPUs (AMD EPYC).", "BoltzTraP2, band interpolation and Boltzmann transport, 2 runs (9 atoms): 3 s (7 bands, 56 irreducible k-points) and 3 s (8 bands, 140 irreducible k-points) on 4 vCPUs (Intel Xeon).", "Together these used 10 vCPU-minutes."]}}